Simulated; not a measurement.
{"formula": "Sr2Au2Ga", "space_group": "C2/m", "property": "electric field gradients and quadrupole couplings", "method": {"name": "r²SCAN", "program": "dft", "known_error": "These runs use's own PAW data, which differ from the ground state's."}, "notes": ["The gradients are for atoms at rest. Vzz is the tensor's principal value of largest size. A coupling is the size of eQVzz/h, for the isotope's tabulated quadrupole moment Q (Stone, IAEA, INDC(NDS)-0833, 2021). A site's number counts its element's sites in the structure's order.", "Spin–orbit coupling is left out, which can move the gradients at and beside Au. In our tests it moved some heavy elements' by next to nothing, and Bi's in Bi₂Se₃ by over half."], "caution": "Some of these results are doubtful; see the notes after them.", "structure": {"cell": {"a": 11.487, "b": 4.566, "c": 11.374, "beta": 117.83}, "sites": [["Sr", "4i", 0.006, 0, 0.338], ["Sr", "4i", 0.1901, 0, 0.1124], ["Au", "4i", 0.3433, 0, 0.4331], ["Au", "4i", 0.4876, 0, 0.1218], ["Ga", "4i", 0.2777, 0, 0.6392]], "relaxed_in": "r²SCAN", "starting_structure": "a calculated one from the Alexandria database"}, "values": {"sites": {"Sr1": {"Vzz_1e21_V_per_m2": 3.44, "asymmetry": 0.74, "isotope": "87Sr", "quadrupole_coupling_size_MHz": 25.4, "highest_NQR_line_MHz": 4.03}, "Sr2": {"Vzz_1e21_V_per_m2": -2.31, "asymmetry": 0.84, "isotope": "87Sr", "quadrupole_coupling_size_MHz": 17.0, "highest_NQR_line_MHz": 2.67}, "Au1": {"Vzz_1e21_V_per_m2": -19.5, "asymmetry": 0.26, "Vzz_axis": "along b", "isotope": "197Au", "quadrupole_coupling_size_MHz": 259, "highest_NQR_line_MHz": 131}, "Au2": {"Vzz_1e21_V_per_m2": -23.3, "asymmetry": 0.65, "Vzz_axis": "at 14° to its shortest bond (to Ga)", "isotope": "197Au", "quadrupole_coupling_size_MHz": 308, "highest_NQR_line_MHz": 164}, "Ga": {"Vzz_1e21_V_per_m2": 5.51, "asymmetry": 0.09, "isotope": "69Ga", "quadrupole_coupling_size_MHz": 22.8, "highest_NQR_line_MHz": 11.4}}}, "ground_state": {"method": "r²SCAN", "program": "dft", "energy_above_hull_meV_per_atom": 44, "magnetic_order": "none"}, "notes_on_the_results": {"notes": ["By Löwdin's projections in the DFT code, Au1's d orbitals hold 9.61 electrons, and dxy + dx²−y² − (dxz + dyz)/2 − dz² is +0.04, with z along the axis of Vzz; Au2's d orbitals hold 9.68 electrons, and dxy + dx²−y² − (dxz + dyz)/2 − dz² is +0.02, with z along the axis of Vzz. These counts move charge from anions to cations, so they compare only between sites with like neighbours, and to about 0.03 electron. A positive imbalance makes Vzz more positive, but uneven p orbitals, which aren't counted, often outweigh it.", "The gradient at Au1 and Au2 is less sure than the known error says. Those of linear gold(I) were 11 to 38% too small, and those of square-planar gold(III) up to 1.9 mm/s off, most of all where the measured one is near zero.", "At Sr1, Sr2 and Ga, a coarser mesh of k-points may change the gradient by up to a quarter, or by 0.04 × 10²¹ V/m² where it is small.", "Where the asymmetry is near 1, Vzz's sign and axis say little."]}, "run_times": {"this_property": ["r²SCAN single point with electric field gradients (10 atoms, 1,512 k-points): 2.2 min on 16 vCPUs (Intel Xeon).", "r²SCAN single point with electric field gradients on a coarser k-mesh as a check (10 atoms, 810 k-points): 2.3 min on 4 vCPUs (Intel Xeon).", "r²SCAN single point (10 atoms, 450 k-points): 19 s on 16 vCPUs (AMD EPYC).", "Together these used 49 vCPU-minutes."]}}